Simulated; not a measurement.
{"formula": "Ca2AuZn2As3", "space_group": "P6_3/mmc", "property": "Mössbauer parameters", "of": {"nucleus": "197Au"}, "method": {"name": "r²SCAN", "program": "dft", "known_error": "Those of linear gold(I) were 11 to 38% too small, and those of square-planar gold(III) up to 1.9 mm/s off, most of all where the measured one is near zero."}, "notes": ["Spin–orbit coupling is left out, which can move the gradients at and beside Au. In our tests it moved some heavy elements' by next to nothing, and Bi's in Bi₂Se₃ by over half.", "The line was fitted to shifts from −1.47 to +2.45 mm/s, so one outside that range may be further off."], "caution": "The crystal's structure or ground state is in some doubt; see the notes after the results.", "structure": {"cell": {"a": 4.289, "c": 21.811}, "sites": [["Ca", "4e", 0, 0, 0.1572], ["Au", "2c", "1/3", "2/3", 0.25], ["Zn", "4f", "1/3", "2/3", 0.5422], ["As", "2d", "1/3", "2/3", 0.75], ["As", "4f", "1/3", "2/3", 0.0754]], "relaxed_in": "r²SCAN", "starting_structure": "a calculated one, made by putting other elements into a structure from the Materials Project or the Crystallography Open Database and relaxing it with the learned potential PET-OMat"}, "values": {"sites": {"Au": {"isomer_shift_mm_per_s": null, "quadrupole_splitting_mm_per_s": 5.11, "Vzz_1e21_V_per_m2": 48.2, "asymmetry": 0, "Vzz_axis": "along c"}}}, "ground_state": {"method": "r²SCAN", "program": "dft", "energy_above_hull_meV_per_atom": 23, "magnetic_order": "none"}, "notes_on_the_results": {"notes": ["The parameters are for atoms at rest. Velocities are for the γ ray of 77.3 keV. The splitting has the sign of eQVzz, for the ground level's tabulated quadrupole moment Q of +547 mb (Stone, IAEA, INDC(NDS)-0833, 2021).", "At Au the isomer shift comes out as +3.57 mm/s.", "By Löwdin's projections in the DFT code, Au's d orbitals hold 9.63 electrons, and dxy + dx²−y² − (dxz + dyz)/2 − dz² is −0.07, with z along the axis of Vzz. These counts move charge from anions to cations, so they compare only between sites with like neighbours, and to about 0.03 electron. A positive imbalance makes Vzz more positive, but uneven p orbitals, which aren't counted, often outweigh it.", "The isomer shift is against a source in Pt, from the density at the nucleus by a straight line that is fitted to the measured shifts of 12 sites. It misses those by nearly a fifth of their range, so the shift isn't given as a value.", "The remaining notes are on the crystal's structure and ground state.", "The ground state's bands, in r²SCAN, touch or overlap only slightly, and that functional can close a real gap."]}, "run_times": {"this_property": ["r²SCAN single point with electric field gradients (16 atoms, 675 k-points): 45 s on 4 vCPUs (Intel Xeon).", "r²SCAN single point with electric field gradients on a coarser k-mesh as a check (16 atoms, 432 k-points): 87 s on 4 vCPUs (Intel Xeon).", "r²SCAN single point (16 atoms, 432 k-points): 17 s on 16 vCPUs (AMD EPYC).", "Together these used 13 vCPU-minutes."]}}